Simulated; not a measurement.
{"formula": "CuF3", "space_group": "Im-3", "property": "orbital make-up of the electronic states", "method": {"name": "r²SCAN, with Löwdin's projections of the states", "program": "our DFT code", "known_error": "In our tests on 61 crystals, our DFT code and VASP agreed within 0.05 eV on a centre and 1 point on a share nine times in ten, but another choice of orbitals often changes a share by 10 to 60% of itself, and typically moves a centre by 0.1 eV, or by 0.3 for an early metal's d and 0.7 for a metal's p."}, "notes": ["Our DFT code projects the states on free atoms' orbitals, made orthogonal by Löwdin's method, and our own script averages over energy, so counts and shares are approximate.", "A shell's centre is the mean energy of the middle 80% of its filled states, over all its element's atoms, and its marks are the means around their 10% and 90% points. Its count includes its share of the bonds, so a formally empty shell has one too.", "What a shell has below the lowest energy that is counted, as in the 2s bands of N, O and F, is left out, so its count can be short.", "Energies are from the valence-band top, and states are counted down to −12 eV. A shell may have gaps between its marks, so its centre is a mean and needn't be a level. Weight in a distant band can pull a mark far out, and the centre too.", "The shares of the highest filled and the lowest empty state are means over any states that are degenerate with them. Those within 0.3 eV can differ, since a flatter band nearby can outweigh that state.", "The rest of the states lies in shells that aren't named, such as most elements' outer s, or in no orbital, as between the atoms. Most metals' empty p shells aren't projected on, so their neighbours' counts and shares take in part of that weight.", "The remaining notes are on the crystal's structure and ground state.", "r²SCAN can choose the wrong magnetic order, or give one to a crystal that really has none."], "caution": "The crystal's structure or ground state is in some doubt; see the notes after the results.", "values": {"filled_shells": {"Cu 3d": {"electrons_per_atom": 8.7, "centre_eV": -3.02, "lower_mark_eV": -5.4, "upper_mark_eV": -0.6}, "F 2p": {"electrons_per_atom": 5.6, "centre_eV": -1.92, "lower_mark_eV": -4.8, "upper_mark_eV": -0.3}}, "shares_within_0.3_eV_of_the_valence_band_top_percent": {"F 2p": 75, "Cu 3d": 24, "the rest": 1}, "shares_within_0.3_eV_of_the_conduction_band_bottom_percent": {"Cu 3d": 59, "F 2p": 37, "the rest": 4}, "shares_of_the_highest_filled_state_percent": {"F 2p": 73, "Cu 3d": 25, "the rest": 2}, "shares_of_the_lowest_empty_state_percent": {"Cu 3d": 60, "F 2p": 35, "the rest": 5}}, "structure": {"cell": {"a": 7.2}, "sites": [["Cu", "8c", 0.25, 0.25, 0.25], ["F", "24g", 0, 0.1943, 0.297]], "relaxed_in": "r²SCAN", "starting_structure": "a calculated one from the Open Quantum Materials Database"}, "ground_state": {"method": "r²SCAN", "program": "our DFT code", "energy_above_hull_meV_per_atom": 12, "magnetic_order": "antiferromagnetic"}, "notes_on_the_results": {"notes": ["The remaining notes are on the crystal's structure and ground state.", "The crystal lies 12 meV per atom above another structure of this formula, one from our own calculations in space group R-3c.", "Without a U, the gap in r²SCAN of a compound with moments on an open d shell can be several times too narrow."]}, "run_times": {"this_property": ["Our DFT code, r²SCAN single point with density of states (32 atoms, 4×4×4 k-mesh, 8×8×8 k-mesh for the density of states, spin-polarised): 66 s on 16 vCPUs (AMD EPYC)."]}}